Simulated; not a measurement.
{"formula": "Zr8Sb", "space_group": "I4/mmm", "property": "Mössbauer parameters", "of": {"nucleus": "121Sb"}, "method": {"name": "r²SCAN", "program": "dft", "known_error": "In our tests its isomer shifts missed 16 measured ones by 0.5 mm/s on average, and its quadrupole couplings missed 83 measured ones of various elements, three of them Sb's, by 10% in the median."}, "notes": ["The parameters are for atoms at rest. Velocities are for the γ ray of 37.13 keV. The coupling is eQVzz, for the ground level's tabulated quadrupole moment Q of −543 mb (Stone, IAEA, INDC(NDS)-0833, 2021).", "The isomer shift is against InSb, from the density at the nucleus by a straight line that is fitted to the measured shifts of 16 sites. In our tests that line put InSb itself at +0.47 mm/s, and not at zero. How well it ranks similar crystals hasn't been tested.", "Spin–orbit coupling is left out, which can move the gradients at and beside Sb. In our tests it moved some heavy elements' by next to nothing, and Bi's in Bi₂Se₃ by over half."], "structure": {"cell": {"a": 9.746, "c": 4.329}, "sites": [["Zr", "8h", 0.3342, 0.3342, 0], ["Zr", "8i", 0.3315, 0, 0], ["Sb", "2a", 0, 0, 0]], "relaxed_in": "r²SCAN", "starting_structure": "a calculated one from the Alexandria database"}, "values": {"sites": {"Sb": {"isomer_shift_mm_per_s": 2.3, "quadrupole_coupling_mm_per_s": 1.52, "Vzz_1e21_V_per_m2": -3.48, "asymmetry": 0, "Vzz_axis": "along c"}}}, "ground_state": {"method": "r²SCAN", "program": "dft", "energy_above_hull_meV_per_atom": 71, "magnetic_order": "none"}, "notes_on_the_results": {"notes": ["By Löwdin's projections, Sb's valence shell holds 1.50 s and 3.76 p electrons, of which the p orbital along the axis of Vzz holds 1.28 electrons, and the two across it 1.24 each on average. These counts move charge from anions to cations, so they compare only between sites with like neighbours, and to about 0.03 electron. In our tests an imbalance of under 0.2 electron followed the gradient poorly. In a few test crystals an s electron was worth about −19 mm/s of shift, and a p electron +1."]}, "run_times": {"this_property": ["r²SCAN single point with electric field gradients (9 atoms, 2,187 k-points): 16 s on 16 vCPUs (AMD EPYC).", "r²SCAN single point with electric field gradients (9 atoms, 1,029 k-points): 25 s on 4 vCPUs (AMD EPYC).", "r²SCAN single point (9 atoms, 648 k-points): 23 s on 4 vCPUs (AMD EPYC).", "Together these used 7.5 vCPU-minutes."]}}